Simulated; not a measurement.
{"formula": "Cu4TeSe5", "space_group": "Pmmn", "property": "electric field gradients and quadrupole couplings", "method": {"name": "r²SCAN", "program": "dft", "known_error": "In our tests on 74 crystals, 83 quadrupole couplings of various elements lay typically 10% from the measured ones, and within 25% four times in five, though small ones can be far off."}, "notes": ["The gradients are for atoms at rest. Vzz is the tensor's principal value of largest size. A coupling is the size of eQVzz/h, for the isotope's tabulated quadrupole moment Q (Stone, IAEA, INDC(NDS)-0833, 2021). A site's number counts its element's sites in the structure's order.", "Spin–orbit coupling is left out, which can move the gradients at and beside Te. In our tests it moved some heavy elements' by next to nothing, and Bi's in Bi₂Se₃ by over half."], "caution": "Some of these results are doubtful; see the notes after them.", "structure": {"origin_choice": 2, "cell": {"a": 7.708, "b": 8.28, "c": 6.568}, "sites": [["Cu", "4e", 0.25, 0.508, 0.006], ["Cu", "4f", 0.5176, 0.25, 0.5512], ["Te", "2a", 0.25, 0.25, 0.7714], ["Se", "2b", 0.25, 0.75, 0.2214], ["Se", "8g", 0.0021, 0.6061, 0.7727]], "relaxed_in": "r²SCAN", "starting_structure": "a calculated one from the Alexandria database"}, "values": {"sites": {"Cu1": {"Vzz_1e21_V_per_m2": -0.89, "asymmetry": 0.76, "Vzz_axis": "at 79° to its shortest bond (to Se)", "isotope": "63Cu", "quadrupole_coupling_size_MHz": 4.74, "highest_NQR_line_MHz": 2.58}, "Cu2": {"Vzz_1e21_V_per_m2": 3.6, "asymmetry": 0.81, "Vzz_axis": "along b", "isotope": "63Cu", "quadrupole_coupling_size_MHz": 19.2, "highest_NQR_line_MHz": 10.6}, "Te": {"Vzz_1e21_V_per_m2": 26.1, "asymmetry": 0.86}, "Se1": {"Vzz_1e21_V_per_m2": -10.6, "asymmetry": 0.92}, "Se2": {"Vzz_1e21_V_per_m2": 36.2, "asymmetry": 0.09}}}, "ground_state": {"method": "r²SCAN", "program": "dft", "energy_above_hull_meV_per_atom": 101, "magnetic_order": "none"}, "notes_on_the_results": {"notes": ["By Löwdin's projections, Cu1's d orbitals hold 9.64 electrons, and dxy + dx²−y² − (dxz + dyz)/2 − dz² is −0.05, with z along the axis of Vzz; Cu2's d orbitals hold 9.70 electrons, and dxy + dx²−y² − (dxz + dyz)/2 − dz² is −0.04, with z along the axis of Vzz. These counts move charge from anions to cations, so they compare only between sites with like neighbours, and to about 0.03 electron. A positive imbalance makes Vzz more positive, but uneven p orbitals, which aren't counted, often outweigh it.", "At Te, Se1 and Se2, a coarser mesh of k-points may change the gradient by up to a quarter, or by 0.04 × 10²¹ V/m² where it is small.", "Where the asymmetry is near 1, Vzz's sign and axis say little."]}, "run_times": {"this_property": ["r²SCAN single point with electric field gradients, 2 runs (20 atoms): 47 s (448 k-points) and 49 s (240 k-points) on 16 vCPUs (Intel Xeon).", "r²SCAN single point (20 atoms, 240 k-points): 44 s on 16 vCPUs (Intel Xeon).", "Together these used 37 vCPU-minutes."]}}